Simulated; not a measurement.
{"formula": "USi3", "space_group": "Pm-3m", "property": "relaxed structure and ground state", "method": {"name": "PBEsol", "program": "VASP 6.6.1", "in_general": "The crystal is relaxed with density functional theory in VASP, a plane-wave PAW code, using PBEsol, a GGA functional, with spin. DFT starts from a learned potential's guess (PET-MAD or PET-OMat) where that lies near the starting structure, and from the starting structure too where the guess goes far. A few collinear magnetic orders are tried wherever a moment survives, and the relaxation keeps the starting symmetry unless such an order lowers it. All this is at 0 K, for perfectly ordered crystals, without zero-point energy, spin–orbit coupling, a Hubbard U or long-range dispersion forces. VASP gives the energies, forces and stresses, and our own optimiser moves the atoms and the cell, with the stress corrected for the finite cutoff.", "caveats": ["Spin–orbit coupling, which is left out, splits the 5f bands of uranium, and DFT can miss strong correlation in them, so the real states at the Fermi level may be quite different."]}, "notes": ["Uranium has no stable isotope, so this crystal is radioactive."], "structure": {"cell": {"a": 3.984}, "sites": [["U", "1a", 0, 0, 0], ["Si", "3c", 0, 0.5, 0.5]], "relaxed_in": "PBEsol", "starting_structure": "a measured one from the Crystallography Open Database", "before_relaxation": {"space_group": "Pm-3m", "cell": {"a": 4.036}, "sites": [["U", "1a", 0, 0, 0], ["Si", "3c", 0, 0.5, 0.5]]}}, "values": {"volume_Å3_per_atom": 15.8, "density_g_per_cm3": 8.47, "formation_energy_eV_per_atom": -0.445, "band_gap_eV": 0.0, "magnetic_order": "none"}, "measured": ["Measured at an unlisted temperature: a = 4.036 Å (Fiz.-Khim. Splavov Tugoplavkikh Soedin. Toriem Uranom, page 123, 1972; COD 1539619). The relaxed volume is 3.8% smaller."], "notes_on_the_results": {"notes": ["Relaxed USi₃: space group Pm-3m, 4 atoms in the primitive cell, 15.80 Å³ per atom, 8.47 g/cm³", "Neighbours: U has 12 Si at 2.82 Å [cuboctahedron]. Si has 4 U at 2.82 Å and 8 Si at 2.82 Å [cuboctahedron]. The shortest U–U distance is 3.98 Å.", "Formation energy: −0.445 eV per atom, from α-U (space group Cmcm) and Si (space group Fd-3m).", "Magnetism: no moments survive from a start with parallel spins.", "Band gap (PBEsol): none, so it is a metal. The density of states at the Fermi level, averaged over about 0.1 eV, is 0.80 per eV per atom. Spin–orbit coupling, which is left out, splits the 5f bands of uranium, and DFT can miss strong correlation in them, so the real states at the Fermi level may be quite different."]}, "run_times": {"this_calculation": ["VASP, PBEsol single point (4 atoms, 5×5×5 k-mesh, spin-polarised, light settings): 23 s on 16 vCPUs (AMD EPYC).", "The learned potential PET-OMat, finite-difference Hessian to precondition DFT's relaxation, 2 runs (4 atoms): 7 s each on 4 vCPUs (Intel Xeon).", "VASP, PBEsol relaxation, 2 runs (4 atoms, 3 steps): 18 s (500 k-points) and 32 s (2,048 k-points) on 16 vCPUs.", "VASP, PBEsol single point with band energies (4 atoms, 686 k-points, bands at 100 k-points): 16 s on 16 vCPUs (AMD EPYC).", "Together these used 25 vCPU-minutes."]}}